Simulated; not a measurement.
{"formula": "SbO2", "space_group": "C2/c", "property": "Seebeck coefficient against doping and temperature", "of": {"carriers": "holes"}, "method": {"name": "Boltzmann equation at a constant relaxation time, on HSE06's bands with spin–orbit coupling, as our own script fitted them to its levels and r²SCAN's", "program": "The DFT code and BoltzTraP2 26.3.1"}, "notes": ["BoltzTraP2 interpolated the bands from 329 k-points that symmetry leaves distinct, and misses further points near the edges by about 1 meV.", "Each mass is that of one parabolic band with as many holes and the same conductivity or Seebeck coefficient.", "The values without an axis are for grains of all orientations side by side. In so low a symmetry the axes are the conductivity's principal ones, which are found anew at each doping and temperature.", "While one sign of carrier conducts, the coefficient depends on how the relaxation time changes with energy, and not on its length. The second set of values has scattering in proportion to the density of states, which in doped crystals missed measurements by more, nearly always falling short, and sometimes had the wrong sign.", "The highest power factor is sought among the dopings of 10¹⁷ to 10²¹ per cm³ that give the coefficient the carriers' own sign, and leave the Fermi level within 0.5 eV of the gap.", "Doping only moves the Fermi level in the static crystal's bands, which is crude at 10²¹ per cm³. Phonon drag and polarons are left out, and whether the crystal can be so doped or so heated isn't calculated.", "The remaining notes are on the crystal's structure and ground state.", "The gap in r²SCAN is typically 20 to 30% too narrow, by our tests."], "caution": "Some of these results are doubtful; see the notes after them.", "values": {"net_doping_per_cm3": [1e+18, 1e+19, 1e+20, 1e+21], "seebeck_coefficient_microvolt_per_K": {"300 K": [632, 434, 238, 74], "600 K": [713, 515, 318, 137], "900 K": [761, 563, 365, 175]}, "seebeck_coefficient_with_scattering_by_density_of_states_microvolt_per_K": {"300 K": [599, 401, 206, 25], "600 K": [666, 467, 270, 84], "900 K": [716, 518, 320, 134]}, "seebeck_coefficient_by_axis_microvolt_per_K": {"best conducting": {"300 K": [629, 431, 235, 74], "600 K": [710, 512, 315, 135], "900 K": [759, 560, 363, 175]}, "second": {"300 K": [649, 451, 256, 91], "600 K": [738, 540, 343, 156], "900 K": [779, 581, 382, 185]}, "third": {"300 K": [630, 431, 233, 46], "600 K": [691, 493, 295, 107], "900 K": [740, 541, 344, 156]}}, "conductivity_over_relaxation_time_1e18_per_ohm_m_s": {"300 K": [0.016, 0.16, 1.6, 13], "600 K": [0.013, 0.13, 1.3, 11], "900 K": [0.01, 0.1, 1.0, 9.1]}, "conductivity_over_relaxation_time_by_axis_1e18_per_ohm_m_s": {"best conducting": {"300 K": [0.036, 0.36, 3.6, 29], "600 K": [0.029, 0.29, 2.8, 24], "900 K": [0.023, 0.23, 2.2, 20]}, "second": {"300 K": [0.0068, 0.068, 0.68, 7.0], "600 K": [0.0066, 0.066, 0.66, 6.1], "900 K": [0.0059, 0.059, 0.58, 5.4]}, "third": {"300 K": [0.0051, 0.051, 0.5, 3.7], "600 K": [0.0037, 0.037, 0.36, 2.7], "900 K": [0.0027, 0.027, 0.26, 2.1]}}, "fermi_level_below_the_valence_band_top_eV": {"300 K": [-0.13, -0.07, -0.01, 0.11], "600 K": [-0.32, -0.2, -0.08, 0.08], "900 K": [-0.53, -0.35, -0.17, 0.03]}, "conductivity_mass_in_electron_masses": {"300 K": [1.8, 1.8, 1.8, 2.1], "600 K": [2.2, 2.2, 2.2, 2.6], "900 K": [2.7, 2.7, 2.7, 3.1]}, "seebeck_mass_in_electron_masses": {"300 K": [2.9, 2.9, 2.8, 2.6], "600 K": [2.7, 2.7, 2.7, 2.7], "900 K": [2.6, 2.6, 2.6, 2.6]}, "highest_power_factor_over_relaxation_time_1e10_W_per_m_K2_s": {"300 K": 10, "600 K": 21, "900 K": 28}, "doping_at_that_power_factor_per_cm3": {"300 K": 3e+20, "600 K": 7e+20, "900 K": 1e+21}, "seebeck_coefficient_at_that_power_factor_microvolt_per_K": {"300 K": 163, "600 K": 166, "900 K": 178}, "gap_of_these_bands_eV": 3.5}, "structure": {"cell": {"a": 12.127, "b": 4.864, "c": 5.406, "beta": 104.21}, "sites": [["Sb", "4c", 0.25, 0.25, 0], ["Sb", "4e", 0, 0.2124, 0.25], ["O", "8f", 0.0938, 0.0876, 0.9657], ["O", "8f", 0.1924, 0.4483, 0.6761]], "relaxed_in": "r²SCAN", "starting_structure": "a measured one from the Crystallography Open Database"}, "ground_state": {"method": "r²SCAN", "program": "dft", "energy_above_hull_meV_per_atom": 0, "magnetic_order": "none"}, "notes_on_the_results": {"notes": ["The bands are r²SCAN's, corrected by a fit to HSE06's own levels at 42 k-points. Near the edges the fit misses a point that is left out of it by about 2 meV, on average.", "The bands have a gap of 3.50 eV, against a gap of 2.82 eV in r²SCAN with spin–orbit coupling.", "Within 0.3 eV of their top, the valence bands have maxima at Γ (one valley)."], "on_the_method": {"known_error": "In our only tests with gaps over 1 eV in r²SCAN, on three oxides and TiCoSb, whose gaps reach 2.2 eV, it fell short of all 14 measured coefficients, typically by a third."}}, "run_times": {"this_property": ["r²SCAN+SOC single point with band energies, 6 runs (12 atoms, 60 k-points): from 7 s (bands at 12 k-points) to 26 s (bands at 80 k-points) on 16 vCPUs (AMD EPYC), summing to 87 s.", "Gaussian-process model of a hybrid's correction to the bands, 3 runs: 1 to 2 s each on 4 vCPUs (AMD EPYC), summing to 5 s.", "HSE06+SOC single point with band energies, 2 runs (12 atoms, 30 k-points, light settings): 69 s (bands at 12 k-points) and 1.7 min (bands at 18 k-points) on 16 vCPUs (AMD EPYC).", "BoltzTraP2, band interpolation and Boltzmann transport (12 atoms, 4 bands, 329 irreducible k-points): 7 s on 4 vCPUs (AMD EPYC).", "BoltzTraP2, band interpolation and search for valleys (12 atoms, 4 bands, 329 irreducible k-points): 5 s on 4 vCPUs (AMD EPYC).", "Together these used 70 vCPU-minutes."]}}